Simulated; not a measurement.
{"formula": "LiGaTe2", "space_group": "I-42d", "property": "second-order optical susceptibility", "method": {"name": "r²SCAN perturbation theory to third order, for the electrons at low frequency with the ions held, on the structure from r²SCAN+rVV10", "program": "The DFT code, with our own scripts for the figures over directions", "known_error": "In our tests on 17 crystals with gaps over 1.5 eV in r²SCAN, a main entry was typically 15% from the one measured with infrared light and at worst 3 times it, in NaNO₂, and small entries were far rougher."}, "notes": ["The response has local fields but no excitons, and keeps r²SCAN's own gap, which is about 2.1 eV on its k-mesh, though a mesh can miss the band edges.", "d is half of χ⁽²⁾, in Voigt's notation with x, y and z along a, b and c. Symmetry, and Kleinman's at low frequency, gives the entries that aren't listed, and all change sign in the inverted crystal.", "A powder's d is Kurtz and Perry's root mean square over orientations, which ignores phase matching. The largest d is a size, without its sign.", "The values leave out spin–orbit coupling.", "The remaining notes are on the crystal's structure and ground state.", "The gap in r²SCAN+rVV10 is typically 20 to 30% too narrow, by our tests.", "With spin–orbit coupling a gap in r²SCAN+rVV10 is usually too narrow, so it needn't be nearer the real one than the gap without."], "structure": {"cell": {"a": 6.335, "c": 11.754}, "sites": [["Li", "4a", 0, 0, 0], ["Ga", "4b", 0, 0, 0.5], ["Te", "8d", 0.2654, 0.25, 0.125]], "relaxed_in": "r²SCAN+rVV10", "starting_structure": "a calculated one from the Materials Project"}, "values": {"powder_d_pm_per_V": 40.9, "largest_d_with_pump_and_harmonic_polarised_alike_pm_per_V": 55.8, "light_polarised_for_that_d": "at θ = 55° from z and φ = 45° from x", "d_pm_per_V": {"d14": 48.3}, "refractive_indices_for_light_polarised": {"across c": 2.547, "along c": 2.648}, "miller_ratio_pm_per_V": 0.225}, "ground_state": {"method": "r²SCAN+rVV10", "program": "dft", "energy_above_hull_meV_per_atom": 0, "magnetic_order": "none"}, "notes_on_the_results": {"notes": ["Miller's ratio is the powder's d over the cube of the mean linear susceptibility. The run bounds its own numerical error at 0.02 pm/V in an entry of d."]}, "run_times": {"this_property": ["r²SCAN DFPT Raman tensors and χ⁽²⁾ with their ground state (8 atoms, 4×4×4 k-mesh, 6×6×6 k-mesh for the density and further k-points of its own for the field's response): 53 s on 16 vCPUs (AMD EPYC)."]}}